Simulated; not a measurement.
{"formula": "Cu2HgSiTe4", "space_group": "I-42m", "property": "point defect", "of": {"defect": "interstitial H"}, "method": {"name": "HSE06 supercell at one k-point, with the atoms relaxed from where r²SCAN+rVV10 left them after a search in PBEsol, and corrected for its size, with r²SCAN+rVV10's changes of energy in a larger supercell of 128 atoms", "program": "VASP 6.6.1, with our DFT code for the band gap and the permittivities, our DFT code for the step to the valence-band top and the gap's change on relaxing, and pydefect 0.10.1 for the correction", "known_error": "Hydrogen's levels were 0.09 eV from measured ones on average in eight semiconductors; those tests had no larger supercell and no relaxation in the hybrid. Any check of this hybrid's levels against measurement, here or in the notes, used r²SCAN's step from the supercell's highest filled level to the valence-band top. None was repeated with the hybrid's own step, which is used here. That step is calculated in our DFT code, and is taken to be the same in VASP."}, "notes": ["Only its likeliest places were calculated, so a lower one may have been missed. Only the nearest neighbours are listed, so longer bonds may be left out.", "The remaining notes are on the crystal's structure and ground state.", "The ground state's two gaps alone don't show whether spin–orbit coupling has inverted the bands.", "r²SCAN+rVV10 puts Cu's and Ag's filled d levels too high, so such a compound's gap is typically 0.6 to 1.1 eV too narrow, and can close.", "With spin–orbit coupling a gap in r²SCAN+rVV10 is usually too narrow, unless the bands are inverted, so it needn't be nearer the real one than the gap without."], "caution": "Some of these results are doubtful; see the notes after them.", "structure": {"cell": {"a": 6.116, "c": 11.78}, "sites": [["Cu", "4d", 0, 0.5, 0.25], ["Hg", "2a", 0, 0, 0], ["Si", "2b", 0, 0, 0.5], ["Te", "8i", 0.2295, 0.2295, 0.3646]], "relaxed_in": "r²SCAN+rVV10", "starting_structure": "a calculated one from the Materials Project"}, "values": {"host_band_gap_eV": 0.9, "stable_charges": [1, -1], "transition_levels": [{"charges": "+1/-1", "above_valence_band_eV": 0.42, "below_conduction_band_eV": 0.47}]}, "ground_state": {"method": "r²SCAN+rVV10", "program": "our DFT code", "energy_above_hull_meV_per_atom": 0, "magnetic_order": "none"}, "notes_on_the_results": {"notes": ["Charges from +1 to −1 were calculated, in a supercell of 48 atoms whose images lie 11.3 Å apart. There, at one mean-value k-point, away from Γ, VASP relaxed 16 defect structures with PBEsol, and then, with r²SCAN+rVV10, the best at each charge that the defect held. A relaxation stops, often at its first step in the second functional, once it is predicted to gain under 4 meV more in the first or 8 meV in the second, and that gain is counted. One that runs out of steps may have up to 50 meV left. The size correction (after Kumagai and Oba) uses a static permittivity of 13.5 to 16.0 by axis, from our DFT code's perturbation theory with r²SCAN. That functional gives this crystal a direct gap of only 0.36 eV, so the permittivity is a rough one, from a coarse k-mesh that avoids the points of high symmetry.", "VASP then relaxed the perfect cell and two of the defect's structures in HSE06, on the same lattice but without dispersion forces. The perfect cell's atoms moved by up to 0.03 Å, which gained 0.10 eV, and the defect's structures were given the same moves beforehand. The valence-band top is the perfect cell's highest level, moved by HSE06's own step from its k-point to the true top. The gap of 0.90 eV is HSE06's by our DFT code on r²SCAN's structure, plus the 0.05 eV by which relaxing widened it in the crystal's own cell. These values leave out spin–orbit coupling, which narrows the ground state's gap by 0.16 eV. The step from the perfect cell's highest filled level to the valence-band top is 0.20 eV, by two HSE06 runs in our DFT code: the relaxed perfect supercell at its one k-point, and the crystal's own cell on a k-mesh, with its atoms given that part of the supercell's moves which keeps the crystal's symmetry. Having only one k-point shifts that level, usually downwards through the exact exchange, and counting the step from it cancels that error.", "With r²SCAN+rVV10, VASP also relaxed the states that are stable or nearly so in a larger supercell, of 128 atoms whose images lie 17.0 Å apart, and corrected them likewise. That changed their energies by −0.01 eV at +1 and +0.09 eV at −1. HSE06 wasn't run in that cell, and its energies at those charges are given the same changes.", "As the Fermi level rises through the gap, the defect's charge goes from +1 to −1. (+1/−1) lies 0.42 eV above the valence-band top and 0.47 eV below the conduction-band bottom. It takes more than one electron at once (negative U), and there the charge 0 lies 0.40 eV higher by a hydrogen-like estimate.", "Counting from the valence-band top, the study from r²SCAN+rVV10's energies, in HSE06's gap of 0.85 eV on r²SCAN's structure, has (+1/−1) at 0.40 eV.", "At a charge of +1, it has 1 Te at 1.71 Å and 1 Cu at 1.81 Å. At a charge of −1, it has 1 Si at 1.49 Å, and one Si atom has moved 0.9 Å towards it.", "The defect's own relaxation in HSE06 gained 0.04 eV at +1 and 0.01 eV at −1.", "From H₂ gas at 1000 K and 1 bar, whatever else that would form, H⁺ costs 1.45 eV with the Fermi level at the valence-band top."]}, "run_times": {"this_property": ["Our DFT code, r²SCAN single point, 2 runs (8 atoms): 7 s (75 k-points) and 16 s (200 k-points) on 4 vCPUs (AMD EPYC).", "Our DFT code, r²SCAN single point with band energies, 4 runs (8 atoms, 5×5×5 k-mesh): from 11 s (bands at 3 k-points) to 19 s (bands at 70 k-points) on 4 vCPUs (AMD EPYC), summing to 55 s.", "Our DFT code, HSE06 single point with band energies (8 atoms, 75 k-points, bands at 2 k-points): 59 s on 16 vCPUs (AMD EPYC).", "Our DFT code, HSE06 single point (8 atoms, 75 k-points): 40 s on 16 vCPUs (AMD EPYC).", "Our DFT code, r²SCAN DFPT permittivity and Born charges with their ground state (8 atoms, 75 k-points): 3.9 min on 16 vCPUs (AMD EPYC).", "Our DFT code, r²SCAN DFPT Γ-point phonons with their ground state (8 atoms, 75 k-points): 12 min on 16 vCPUs (AMD EPYC).", "pydefect, finite-size charge corrections, 20 runs: 2 to 4 s each on 4 vCPUs (AMD EPYC), summing to 60 s.", "Our DFT code, HSE06 single point of the perfect supercell for the step to the valence-band top (48 atoms, 1 k-point): 20 s on 16 vCPUs (Intel Xeon).", "Our DFT code, HSE06 single point with band edges, on the relaxed atoms, for the step to the valence-band top (8 atoms, 125 k-points): 23 s on 16 vCPUs (Intel Xeon).", "Our DFT code, HSE06 single point with band edges for the step to the valence-band top (8 atoms, 125 k-points): 22 s on 16 vCPUs (Intel Xeon).", "Its runs, timed or not, include those on the perfect crystal, and the semilocal search for the defect's structures."]}}